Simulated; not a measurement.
{"guest": "H", "face": "tetragonal MoSi₂(112)", "about": "H on the face and between the atoms under it. That bears on whether it gathers at the face of a growing film of MoSi2, or is buried in it. The face was cut from the crystal with a = 3.22, c = 7.87 Å, with Si outermost. Its outer atoms shift off their symmetric places, in patterns that lie within 0.02 eV a cell of one another.", "coverage": "1 H atom in the cell, or 1.2 on each nm²", "method": "Plane-wave PAW DFT in VASP 6.6.1, with its usual datasets at 450 eV. rev-vdW-DF2 made the structures, from the proposals of the learned potential PET-MAD. RPBE, BEEF-vdW and r²SCAN+rVV10 are single points on those, with all lengths scaled to each one's own lattice. The face is an ideal one, in a small cell with no other defect, and energies are electronic unless they say otherwise. The slab is Mo20Si48, 10.3 Å thick with its lowest 20 atoms held, in a cell of 0.83 nm² by 24 Å. Its k-mesh is 3×2 shifted for structures and 4×4 shifted for energies, which are extrapolated from a Gaussian smearing of 0.2 eV, and have a dipole correction. The slab's runs have no spin, and each state was tested for a magnet from one start in rev-vdW-DF2. As the clean slab relaxed, an atom moved by 0.34 Å from the ideal cut. Against rev-vdW-DF2's, lengths are +0.5% in RPBE, +0.0% in BEEF-vdW, -0.5% in r²SCAN+rVV10. A depth is measured from the surface that a ball of radius 4 Å traces as it rolls over the film's nuclei. An atom is on the face where that is negative, shallow down to 2.15 Å, and deep from there to 4.3 Å.", "search": "PET-MAD relaxed 224 starts of the atom, on the face and under it, and found 41 minima that leave the other atoms on their sites. DFT relaxed the lowest few of each zone, and also started in up to three shallow holes where PET-MAD has no minimum. A zone's state is the lowest that ended there. Any structure in which whole planes of the film had slid was set aside, even if lower, since these values are for the unfaulted film. PET-MAD then tried 91 bands between near minima, and 48 pushes of the atom. A top is the highest saddle that DFT converged on the lowest route that was found between two states, and was followed down on both sides. A route may begin at any site on the face whose depth is less than −0.8 Å, since moves along the face are taken to be easier. A lower state or route may exist, and a hop this near the face needn't have the bulk's barrier.", "known_errors": ["Our check against measurements, mostly quoted ones, had only lone atoms in pure metals, with no halogen and only two on a lattice site. It added the interstitials' zero-point energies. For the deepest H's energy against the enthalpy of solution in the bulk, in 14 cases (H), rev-vdW-DF2 was off by a mean 0.11 eV (24% of their mean size), and by 21% in the changes between them, which met our mark. The first figure is 42% in RPBE, 52% in BEEF-vdW and 23% in r²SCAN+rVV10. For the face's state against the deepest, beside the enthalpy of segregation, in 15 cases (C, S, Si and H), rev-vdW-DF2 was off by a mean 0.29 eV (23% of their mean size), and by 56% in the changes between them, which missed our mark. The first figure is 25% in RPBE, 25% in BEEF-vdW and 30% in r²SCAN+rVV10. Those on a lattice site were off by 0.70 eV (50%) and 0.75 eV (79%), against measurements that we had marked beforehand as weak.", "For the barriers against measured ones, most of which are of diffusion in the bulk and were set beside the inner hop's, in 15 cases (C, H, N and O), rev-vdW-DF2 was off by a mean 0.24 eV (18% of their mean size), and by 34% in the changes between them, which missed our mark. The first figure is 17% in RPBE, 19% in BEEF-vdW and 19% in r²SCAN+rVV10.", "In random samples, the differences between a case's states and tops moved by a mean 0.01 eV (1% of their mean size) and at most 0.10 eV, in 174 cases, with two more k-points each way in rev-vdW-DF2. Lone atoms' formation energies then moved by a mean 0.01 eV (1% of their mean size) and at most 0.14 eV, in 171 cases. The Bader charges' grid wasn't tested.", "Our DFT code, a second code with its own datasets, differed on the energies between states and tops by a mean 0.02 eV (1% of their mean size) and at most 0.14 eV, in 122 cases, and in r²SCAN+rVV10 by a mean 0.02 eV (1% of their mean size) and at most 0.15 eV, in 122 cases. It didn't repeat the formation energies.", "On lattice sites, a larger slab moved those differences in rev-vdW-DF2 by a mean 0.11 eV (13% of their mean size) and at most 0.53 eV, in 18 cases, and the formation energies by a mean 0.09 eV (5% of their mean size) and at most 0.59 eV, in 20 cases.", "Between the atoms, a larger slab moved those differences in rev-vdW-DF2 by a mean 0.08 eV (4% of their mean size) and at most 0.37 eV, in 9 cases, and the formation energies by a mean 0.05 eV (4% of their mean size) and at most 0.20 eV, in 9 cases.", "With three times the starts, on the same potential, 1 of 119 states and 1 of 15 tops were new or over 0.05 eV lower."], "states": {"on the face": {"formation_energy_eV": {"from": "½ H2, in the gas", "rev-vdW-DF2": -0.54, "RPBE": -0.48, "BEEF-vdW": -0.5, "r²SCAN+rVV10": -0.64, "range": "0.16 eV, 30% of their mean size", "signs": "agree"}, "in_rev-vdW-DF2": {"depth_Å": -1.51, "height_over_the_clean_face's_outermost_atoms_Å": 1.66, "nearest_neighbours_Å": {"Si": [1.51]}, "bader_charge_e": -0.58, "largest_move_of_a_film_atom_Å": 0.15, "strain_energy_of_the_film_without_its_guests_on_the_structures_mesh_eV": 0.07, "wavenumbers_cm-1": "497 578 2005", "it_and_its_neighbours_Å": "H 0.00 0.00 1.66; Si -0.05 -0.04 0.15"}}, "shallow": {"formation_energy_eV": {"from": "½ H2, in the gas", "rev-vdW-DF2": 0.68, "RPBE": 0.82, "BEEF-vdW": 0.89, "r²SCAN+rVV10": 0.72, "range": "0.21 eV, 27% of their mean size", "signs": "agree"}, "energy_over_that_on_the_face_eV": {"rev-vdW-DF2": 1.22, "RPBE": 1.3, "BEEF-vdW": 1.38, "r²SCAN+rVV10": 1.36, "range": "0.16 eV, 12% of their mean size", "signs": "agree"}, "in_rev-vdW-DF2": {"depth_Å": 1.81, "height_over_the_clean_face's_outermost_atoms_Å": -2.72, "nearest_neighbours_Å": {"Si": [1.75, 1.82], "Mo": [1.78]}, "bader_charge_e": -0.53, "largest_move_of_a_film_atom_Å": 0.52, "strain_energy_of_the_film_without_its_guests_on_the_structures_mesh_eV": 0.46, "wavenumbers_cm-1": "493 1051 1507", "it_and_its_neighbours_Å": "H 0.00 0.00 -2.72; Si -0.04 -0.56 -1.06; Mo -0.03 1.75 -3.09; Si -0.03 -0.56 -4.45"}}, "deep": {"formation_energy_eV": {"from": "½ H2, in the gas", "rev-vdW-DF2": 0.9, "RPBE": 1.04, "BEEF-vdW": 1.11, "r²SCAN+rVV10": 0.96, "range": "0.21 eV, 21% of their mean size", "signs": "agree"}, "energy_over_that_on_the_face_eV": {"rev-vdW-DF2": 1.44, "RPBE": 1.52, "BEEF-vdW": 1.6, "r²SCAN+rVV10": 1.6, "range": "0.16 eV, 10% of their mean size", "signs": "agree"}, "in_rev-vdW-DF2": {"depth_Å": 2.9, "height_over_the_clean_face's_outermost_atoms_Å": -3.52, "nearest_neighbours_Å": {"Si": [1.77, 1.84], "Mo": [1.83, 1.89]}, "bader_charge_e": -0.55, "largest_move_of_a_film_atom_Å": 0.23, "strain_energy_of_the_film_without_its_guests_on_the_structures_mesh_eV": 0.35, "wavenumbers_cm-1": "936 1006 1334", "it_and_its_neighbours_Å": "H 0.00 0.00 -3.52; Si 1.28 0.17 -2.31; Mo -1.16 1.33 -3.07; Si -1.25 -1.01 -4.42; Mo 1.12 0.20 -5.03"}}}, "barriers": {"rates": "By transition-state theory for one atom, at kT/h over the highest in free energy of the top and the two states, with no tunnelling or count of equivalent paths. Only that atom vibrates, harmonically and as in rev-vdW-DF2, with modes under 50 cm⁻¹ raised to that. At a top it has the two modes across its own motion.", "°C": [200, 300, 400], "from the face to the shallow state": {"route": "PET-MAD's route has 2 saddles, of which DFT tried the highest 2. DFT tried the tops of 3 routes.", "inward": {"barrier_eV": {"rev-vdW-DF2": 1.69, "RPBE": 1.78, "BEEF-vdW": 1.88, "r²SCAN+rVV10": 1.89, "range": "0.20 eV, 11% of their mean size"}, "rev-vdW-DF2_zero_point_change_to_the_top_eV": -0.04, "rev-vdW-DF2_prefactor_at_300_°C_per_s": "8.3e+12", "log10_rate_constant_per_s": {"rev-vdW-DF2": [-4.7, -1.6, 0.6], "RPBE": [-5.8, -2.5, -0.1], "BEEF-vdW": [-6.8, -3.3, -0.9], "r²SCAN+rVV10": [-6.9, -3.4, -0.9], "range": [2.2, 1.8, 1.5]}}, "outward": {"barrier_eV": {"rev-vdW-DF2": 0.47, "RPBE": 0.48, "BEEF-vdW": 0.5, "r²SCAN+rVV10": 0.53, "range": "0.06 eV, 12% of their mean size"}, "rev-vdW-DF2_zero_point_change_to_the_top_eV": -0.03, "rev-vdW-DF2_prefactor_at_300_°C_per_s": "9.8e+12", "log10_rate_constant_per_s": {"rev-vdW-DF2": [8.3, 9.2, 9.8], "RPBE": [8.2, 9.1, 9.7], "BEEF-vdW": [8.0, 8.9, 9.6], "r²SCAN+rVV10": [7.7, 8.7, 9.3], "range": [0.6, 0.5, 0.5]}}, "top_in_rev-vdW-DF2": {"depth_Å": 1.09, "height_over_the_clean_face's_outermost_atoms_Å": -1.78, "nearest_neighbours_Å": {"Si": [1.64, 1.85, 2.08], "Mo": [1.73]}, "bader_charge_e": -0.64, "largest_move_of_a_film_atom_Å": 0.39, "strain_energy_of_the_film_without_its_guests_on_the_structures_mesh_eV": 0.58, "wavenumbers_cm-1": "623 1884", "it_and_its_neighbours_Å": "H 0.00 0.00 -1.78; Si 0.39 -1.52 -1.29; Mo 0.38 1.06 -3.11; Si 0.37 1.13 -0.36; Si -1.96 -0.16 -2.49"}, "minima_on_its_two_sides_in_rev-vdW-DF2": {"outer": {"is": "shallow", "depth_Å": 0.71, "eV_against_the_top_on_the_structures_mesh": -0.12}, "inner": {"is": "shallow", "depth_Å": 1.8, "eV_against_the_top_on_the_structures_mesh": -0.47}}}, "from the shallow state to the deep state": {"route": "PET-MAD's route has 1 saddle. DFT tried the tops of 3 routes.", "inward": {"barrier_eV": {"rev-vdW-DF2": 0.3, "RPBE": 0.29, "BEEF-vdW": 0.29, "r²SCAN+rVV10": 0.31, "range": "0.02 eV, 7% of their mean size"}, "rev-vdW-DF2_zero_point_change_to_the_top_eV": -0.03, "rev-vdW-DF2_prefactor_at_300_°C_per_s": "8.7e+12", "log10_rate_constant_per_s": {"rev-vdW-DF2": [9.9, 10.5, 10.9], "RPBE": [10.1, 10.7, 11.0], "BEEF-vdW": [10.1, 10.6, 11.0], "r²SCAN+rVV10": [9.8, 10.4, 10.8], "range": [0.3, 0.3, 0.2]}}, "outward": {"barrier_eV": {"rev-vdW-DF2": 0.08, "RPBE": 0.07, "BEEF-vdW": 0.07, "r²SCAN+rVV10": 0.07, "range": "0.01 eV, of values near zero"}, "rev-vdW-DF2_zero_point_change_to_the_top_eV": -0.04, "rev-vdW-DF2_prefactor_at_300_°C_per_s": "1.1e+13", "log10_rate_constant_per_s": {"rev-vdW-DF2": [12.6, 12.7, 12.8], "RPBE": [12.7, 12.8, 12.9], "BEEF-vdW": [12.7, 12.8, 12.9], "r²SCAN+rVV10": [12.6, 12.7, 12.8], "range": [0.1, 0.1, 0.1]}}, "top_in_rev-vdW-DF2": {"depth_Å": 2.49, "height_over_the_clean_face's_outermost_atoms_Å": -3.18, "nearest_neighbours_Å": {"Mo": [1.74], "Si": [1.76, 1.83, 2.17]}, "bader_charge_e": -0.55, "largest_move_of_a_film_atom_Å": 0.2, "strain_energy_of_the_film_without_its_guests_on_the_structures_mesh_eV": 0.34, "wavenumbers_cm-1": "923 1712", "it_and_its_neighbours_Å": "H 0.00 0.00 -3.18; Mo -0.93 1.47 -3.07; Si 1.53 0.30 -2.36; Si -0.99 -0.88 -4.44; Si -0.94 -0.84 -1.42"}, "minima_on_its_two_sides_in_rev-vdW-DF2": {"outer": {"is": "shallow", "depth_Å": 1.79, "eV_against_the_top_on_the_structures_mesh": -0.3}, "inner": {"is": "deep", "depth_Å": 2.9, "eV_against_the_top_on_the_structures_mesh": -0.08}}}}, "run_times": ["rev-vdW-DF2 single points on a crystal at several volumes in VASP (3 atoms): 444 s on 16 vCPUs (AMD EPYC).", "RPBE single points on a crystal at several volumes in VASP (3 atoms): 72 s on 16 vCPUs (AMD EPYC).", "BEEF-vdW single points on a crystal at several volumes in VASP (3 atoms): 454 s on 16 vCPUs (AMD EPYC).", "r²SCAN+rVV10 single points on a crystal at several volumes in VASP (3 atoms): 568 s on 16 vCPUs (AMD EPYC).", "a search with the learned potential PET-MAD, 6 runs (68 to 69 atoms): 22 to 2,427 s each on 16 vCPUs (AMD EPYC, Intel Xeon).", "rev-vdW-DF2 relaxation of a slab in VASP, with the learned potential PET-MAD choosing the steps, 15 runs (68 to 69 atoms): 439 to 1,214 s each on 16 vCPUs (AMD EPYC, Intel Xeon).", "rev-vdW-DF2 single point on a slab in VASP, with Bader's charges by critic2, 8 runs (68 to 69 atoms): 613 to 860 s each on 16 vCPUs (AMD EPYC).", "RPBE, BEEF-vdW and r²SCAN+rVV10 single points on a slab in VASP, 6 runs (68 to 69 atoms): 2,379 to 4,196 s each on 16 vCPUs (AMD EPYC, Intel Xeon).", "rev-vdW-DF2 test for spin in VASP (68 atoms): 1,069 s on 16 vCPUs (AMD EPYC).", "rev-vdW-DF2 test for spin, force constants of a guest, and single point without it in VASP, 5 runs (69 atoms): 1,530 to 4,231 s each on 16 vCPUs (AMD EPYC).", "rev-vdW-DF2 search for a saddle in VASP, with the learned potential PET-MAD choosing the steps, 7 runs (69 atoms): 738 to 1,114 s each on 16 vCPUs (AMD EPYC, Intel Xeon).", "rev-vdW-DF2 relaxations from a saddle's two sides in VASP, with the learned potential PET-MAD choosing the steps, 2 runs (69 atoms): 1,540 to 2,113 s each on 16 vCPUs (AMD EPYC).", "rev-vdW-DF2 relaxation of a molecule, and its single points in four functionals, in VASP (2 atoms): 132 s on 16 vCPUs (AMD EPYC)."]}